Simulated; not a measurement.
{"formula": "Na2NiGaO4", "space_group": "P2/m", "property": "electric field gradients and quadrupole couplings", "method": {"name": "r²SCAN+U (U = 2.4 eV on Ni)", "program": "our DFT code", "known_error": "In our tests on 74 crystals, none a known magnet or with a U, 83 quadrupole couplings lay typically 10% from the measured ones, but small ones can be far off, and in four salts with nearly degenerate d orbitals Fe's Mössbauer splittings were mostly 1.6 to 3 times too large."}, "notes": ["The gradients are for atoms at rest. Vzz is the tensor's principal value of largest size. A coupling is the size of eQVzz/h, for the isotope's tabulated quadrupole moment Q (Stone, IAEA, INDC(NDS)-0833, 2021). A site's number counts its element's sites in the structure's order.", "The gradient at Ni is less sure than the known error says. In our repeats of gradients over 0.3 × 10²¹ V/m² that passed our other checks, our DFT code's and VASP's sizes differed by over a quarter at 17 of 48 sites of Ni and 12 of 44 of Ir, against 4% of all others.", "The gradients are those of the magnetic state, whose order, uneven filling of the orbitals or slight distortion can give a site a gradient or an asymmetry that the structure's symmetry forbids. Where it makes a site's atoms differ, the largest is given. An NQR line leaves out the hyperfine field of that order, which would split it.", "The remaining notes are on the crystal's structure and ground state.", "In our tests on oxides, the gap in r²SCAN with a U missed measured ones by 0.5 eV on average, and was about as often too wide as too narrow.", "r²SCAN+U can choose the wrong magnetic order, or give one to a crystal that really has none."], "caution": "The crystal's structure or ground state is in some doubt; see the notes after the results.", "structure": {"cell": {"a": 5.266, "b": 2.893, "c": 5.61, "beta": 109.85}, "sites": [["Na", "1a", 0, 0, 0], ["Na", "1e", 0.5, 0.5, 0], ["Ni", "1f", 0, 0.5, 0.5], ["Ga", "1g", 0.5, 0, 0.5], ["O", "2m", 0.2198, 0, 0.6885], ["O", "2n", 0.2801, 0.5, 0.2928]], "relaxed_in": "r²SCAN+U (U = 2.4 eV on Ni)", "starting_structure": "a calculated one from the Alexandria database"}, "values": {"sites": {"Na1": {"Vzz_1e21_V_per_m2": -1.48, "asymmetry": 0.51, "isotope": "23Na", "quadrupole_coupling_size_MHz": 3.72, "highest_NQR_line_MHz": 1.94}, "Na2": {"Vzz_1e21_V_per_m2": -1.63, "asymmetry": 0.74, "isotope": "23Na", "quadrupole_coupling_size_MHz": 4.09, "highest_NQR_line_MHz": 2.22}, "Ni": {"Vzz_1e21_V_per_m2": -6.39, "asymmetry": 0.17, "isotope": "61Ni", "quadrupole_coupling_size_MHz": 25.0, "highest_NQR_line_MHz": 12.6}, "Ga": {"Vzz_1e21_V_per_m2": 7.53, "asymmetry": 0.24, "Vzz_axis": "towards a neighbouring O", "isotope": "69Ga", "quadrupole_coupling_size_MHz": 31.2, "highest_NQR_line_MHz": 15.7}, "O1": {"Vzz_1e21_V_per_m2": -6.82, "asymmetry": 0.22, "isotope": "17O", "quadrupole_coupling_size_MHz": 4.22, "highest_NQR_line_MHz": 1.25}, "O2": {"Vzz_1e21_V_per_m2": -2.09, "asymmetry": 0.48, "isotope": "17O", "quadrupole_coupling_size_MHz": 1.29, "highest_NQR_line_MHz": 0.373}}}, "ground_state": {"method": "r²SCAN+U", "program": "our DFT code", "energy_above_hull_meV_per_atom": 21, "magnetic_order": "ferromagnetic", "kind_of_order_is_decided_in_this_method": false}, "notes_on_the_results": {"notes": ["By Löwdin's projections, Ga's p orbital along the axis of Vzz holds 0.46 electrons, and the two across it 0.47 each on average. These counts move charge from anions to cations, so they compare only between sites with like neighbours, and to about 0.03 electron. In our tests an imbalance of under 0.2 electron followed the gradient poorly.", "The remaining notes are on the crystal's structure and ground state.", "The magnetic order is undecided, since the lowest states are too close to rank with confidence.", "The gap depends on the order: in r²SCAN+U and on the same k-points, another state, with opposed spins and no net moment, has a gap that is 0.09 eV wider.", "The electrons with a U may settle in several states, and this is the lowest that a search found in this cell."]}, "run_times": {"this_property": ["Our DFT code, r²SCAN+U single point with electric field gradients (8 atoms, 504 k-points, spin-polarised): 25 s on 16 vCPUs (Intel Xeon).", "Our DFT code, r²SCAN+U single point (8 atoms, 504 k-points, spin-polarised): 25 s on 16 vCPUs (Intel Xeon).", "Together these used 13 vCPU-minutes."]}}